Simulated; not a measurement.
{"material": "amorphous Sm₀.₆Hf₀.₄O₁.₇ on 4H-SiC", "family": "amorphous insulators on GaN and silicon carbide", "design": {"channel": "4H-SiC", "host": "Sm", "guest": "Hf", "share": 0.4, "nitrogen": 0}, "what": "one cell of amorphous Sm₀.₆Hf₀.₄O₁.₇", "formula": "Hf15Sm22O63", "method": "Quenched from the melt with the learned potential PET-MAD, which also gave the vibrations, and relaxed with its cell in r²SCAN (our DFT code). The gap with vibrations is from one snapshot, so its difference from the gap at rest is noisy. A gap is at Γ. It passes over one filled level for every 20 anions, and up to as many empty ones that are spread over fewer than ten atoms. The optical permittivity is from r²SCAN in VASP.", "check_against_measurements": {"summary": "Barriers for holes were compared with 18 photoemission values from three groups, mostly of simple oxides on GaN. A change of insulator within one group's values was 0.63 eV off, against 1.03 eV for predicting no change, but among the metal oxides alone it was hardly better than predicting no change. Barriers for electrons failed the same check (1.6 eV off, no better than no change), and oxynitrides, the interface's own dipole and the other properties are unchecked.", "properties": {"barrier for holes": {"bar": "missed, with an error in a change of 0.63 eV, where 0.5 was allowed and predicting no change gives 1.03", "least_change_taken_as_resolved": "0.65 eV"}}, "failed": {"barrier for electrons": "an error in a change of 1.63 eV, against a bar of 0.50 and 1.60 for predicting no change"}}, "known_limit": "Against 12 measured cases on GaN and SiC, ten of this method's conduction edges were within about 0.8 eV, as often high as low. MgO's was about 3 eV too low, and that of an oxide of Al and Ti 1.5 eV too high. So a change in the barrier for electrons between insulators was no better than predicting none. Where our DFT code holds a lanthanide's 4f shell in the core, it uses pslibrary's PAW files with an added f projector. That projector was set by agreement with VASP, so a repeat in VASP isn't wholly independent.", "caveats": ["The learned potential treated Sm as Y. DFT has Sm with its 4f shell in the core, so the edges leave out any 4f levels.", "By our own rule, a cell is partly crystallised if its cations' strongest Bragg peak is over half a perfect crystal's. Glassy ones have 0.15 to 0.4 of it, and some lie between.", "The hybrid's gaps of these glasses can miss those of real films by about 2 eV either way. Silica's is 9.9 eV against a measured 8.9 (Afanas'ev and Stesmans, 2000), and MgO's barriers on GaN are 2.3 eV for holes and 0.1 for electrons, against a measured 1.2 and 2.8 (Supardan and colleagues, 2019)."], "quench_ps": 13.8, "partly_crystallised": false, "density_g_cm3": 8.036, "optical_permittivity_zz": 4.098, "gap_ev": {"r2scan": 4.119, "hse06": 5.138, "dielectric_dependent_pbe0": 5.828, "dielectric_dependent_pbe0_with_vibrations": 5.475}, "cations": {"Hf": {"anions_around": 5.933, "median_bond_angstrom": 2.091}, "Sm": {"anions_around": 6.818, "median_bond_angstrom": 2.378}}, "largest_force_left_ev_angstrom": 0.044, "structure_from_learned_potential": {"lattice_angstrom": [[11.161, 0.0, 0.0], [0.0, 11.161, 0.0], [0.0, 0.0, 11.161]], "sites_fractional": [["O", 0.8887, 0.6003, 0.486], ["Sm", 0.3747, 0.9727, 0.5748], ["O", 0.7679, 0.0762, 0.4222], ["O", 0.6146, 0.8934, 0.9385], ["Sm", 0.7234, 0.4872, 0.4574], ["Sm", 0.22, 0.7248, 0.6704], ["O", 0.3812, 0.8909, 0.7551], ["Sm", 0.8083, 0.3037, 0.737], ["O", 0.8101, 0.2428, 0.2315], ["O", 0.3569, 0.6463, 0.799], ["Hf", 0.2436, 0.9821, 0.842], ["O", 0.5404, 0.1746, 0.3509], ["O", 0.972, 0.687, 0.7485], ["O", 0.648, 0.619, 0.5887], ["O", 0.2256, 0.3874, 0.0221], ["Hf", 0.2971, 0.531, 0.923], ["Hf", 0.9573, 0.5527, 0.8667], ["Sm", 0.9059, 0.2286, 0.3991], ["O", 0.9954, 0.0308, 0.2132], ["Sm", 0.6446, 0.4898, 0.9246], ["O", 0.5455, 0.1387, 0.8738], ["O", 0.532, 0.4281, 0.4817], ["Sm", 0.7725, 0.7068, 0.7109], ["Hf", 0.143, 0.4352, 0.6733], ["O", 0.3315, 0.9065, 0.0024], ["O", 0.797, 0.5036, 0.8003], ["O", 0.7644, 0.8409, 0.2244], ["O", 0.733, 0.112, 0.6546], ["O", 0.2622, 0.0714, 0.4283], ["Sm", 0.4625, 0.7804, 0.8986], ["Sm", 0.1159, 0.9338, 0.4009], ["O", 0.2955, 0.6412, 0.0605], ["Hf", 0.8714, 0.4039, 0.1434], ["O", 0.8405, 0.1758, 0.8801], ["O", 0.9789, 0.2838, 0.0663], ["O", 0.5405, 0.7451, 0.1022], ["O", 0.2304, 0.8444, 0.5213], ["O", 0.8461, 0.9062, 0.7346], ["O", 0.3013, 0.1446, 0.9102], ["Sm", 0.3501, 0.5075, 0.4466], ["Sm", 0.4192, 0.2545, 0.7841], ["Hf", 0.3107, 0.3946, 0.1811], ["Hf", 0.0414, 0.5296, 0.4088], ["O", 0.1472, 0.5489, 0.8215], ["O", 0.9948, 0.3848, 0.7884], ["O", 0.3251, 0.4353, 0.6356], ["Sm", 0.6132, 0.2865, 0.191], ["O", 0.1989, 0.2802, 0.7425], ["Sm", 0.1063, 0.661, 0.142], ["Sm", 0.7111, 0.0388, 0.8393], ["O", 0.0516, 0.8097, 0.0329], ["O", 0.6809, 0.6639, 0.358], ["O", 0.7037, 0.4542, 0.2613], ["O", 0.4135, 0.6657, 0.5615], ["O", 0.0686, 0.3599, 0.5221], ["O", 0.9477, 0.8672, 0.4619], ["O", 0.9916, 0.6717, 0.2976], ["Sm", 0.1767, 0.1867, 0.5632], ["Hf", 0.7285, 0.7988, 0.0443], ["O", 0.4188, 0.2427, 0.1417], ["O", 0.0815, 0.0382, 0.9428], ["O", 0.6076, 0.3515, 0.7216], ["Hf", 0.555, 0.7363, 0.4747], ["O", 0.4296, 0.164, 0.6089], ["O", 0.9526, 0.4106, 0.3108], ["Sm", 0.3759, 0.8065, 0.1934], ["O", 0.2022, 0.5214, 0.2846], ["Hf", 0.1219, 0.9701, 0.1126], ["Sm", 0.4989, 0.531, 0.6879], ["O", 0.3061, 0.3126, 0.3421], ["O", 0.2395, 0.0917, 0.1697], ["O", 0.8402, 0.9417, 0.9858], ["O", 0.455, 0.6714, 0.3261], ["O", 0.0009, 0.0929, 0.5179], ["Sm", 0.637, 0.9988, 0.2979], ["O", 0.1334, 0.8447, 0.8022], ["O", 0.8417, 0.7211, 0.919], ["Hf", 0.8393, 0.9867, 0.5616], ["O", 0.4489, 0.9847, 0.2243], ["Sm", 0.5974, 0.2304, 0.5378], ["O", 0.7347, 0.8295, 0.5213], ["O", 0.5158, 0.9069, 0.4511], ["O", 0.7136, 0.6079, 0.0754], ["O", 0.1594, 0.5767, 0.5432], ["O", 0.6028, 0.658, 0.8229], ["Sm", 0.8572, 0.1222, 0.0783], ["Hf", 0.9668, 0.8518, 0.8747], ["Sm", 0.1109, 0.2454, 0.924], ["Hf", 0.8457, 0.7528, 0.3744], ["O", 0.1847, 0.8394, 0.2328], ["Hf", 0.3618, 0.14, 0.2936], ["O", 0.7278, 0.3568, 0.038], ["O", 0.9763, 0.5345, 0.0477], ["O", 0.4481, 0.4399, 0.8862], ["O", 0.6515, 0.0955, 0.122], ["O", 0.2146, 0.0469, 0.6814], ["Hf", 0.5931, 0.5981, 0.2107], ["O", 0.7907, 0.3192, 0.5288], ["Sm", 0.455, 0.0724, 0.0307], ["O", 0.472, 0.4689, 0.1734]]}, "structure_after_r2scan": {"lattice_angstrom": [[11.125, 0.166, 0.141], [0.166, 11.616, -0.101], [0.141, -0.101, 11.187]], "sites_fractional": [["O", 0.8878, 0.6104, 0.494], ["Sm", 0.3791, 0.9682, 0.5717], ["O", 0.757, 0.0807, 0.4347], ["O", 0.5987, 0.8942, 0.9509], ["Sm", 0.7372, 0.48, 0.4459], ["Sm", 0.2147, 0.7293, 0.6647], ["O", 0.3667, 0.8857, 0.7548], ["Sm", 0.8129, 0.2999, 0.7441], ["O", 0.8121, 0.2459, 0.2373], ["O", 0.3469, 0.6413, 0.7959], ["Hf", 0.2288, 0.9895, 0.8287], ["O", 0.5394, 0.1751, 0.343], ["O", 0.9771, 0.6888, 0.7573], ["O", 0.6491, 0.6102, 0.5812], ["O", 0.2255, 0.3938, 0.0227], ["Hf", 0.2905, 0.5292, 0.92], ["Hf", 0.9515, 0.557, 0.8723], ["Sm", 0.9212, 0.2276, 0.4028], ["O", 0.0116, 0.0253, 0.2195], ["Sm", 0.6433, 0.4924, 0.9196], ["O", 0.5508, 0.148, 0.8858], ["O", 0.54, 0.4209, 0.4773], ["Sm", 0.7715, 0.705, 0.7043], ["Hf", 0.1371, 0.4389, 0.6748], ["O", 0.3033, 0.915, 0.994], ["O", 0.7996, 0.5119, 0.7928], ["O", 0.7706, 0.8336, 0.2236], ["O", 0.7361, 0.1141, 0.6682], ["O", 0.273, 0.0703, 0.4224], ["Sm", 0.4403, 0.7721, 0.915], ["Sm", 0.1057, 0.9483, 0.4016], ["O", 0.303, 0.6437, 0.0464], ["Hf", 0.8753, 0.402, 0.1466], ["O", 0.8702, 0.1699, 0.8845], ["O", 0.9944, 0.2839, 0.0891], ["O", 0.5336, 0.7549, 0.1277], ["O", 0.2386, 0.8463, 0.5069], ["O", 0.8394, 0.9021, 0.7346], ["O", 0.2958, 0.1406, 0.9022], ["Sm", 0.3536, 0.5051, 0.4367], ["Sm", 0.4235, 0.2589, 0.7933], ["Hf", 0.3068, 0.3868, 0.1791], ["Hf", 0.0403, 0.5334, 0.4102], ["O", 0.1392, 0.5485, 0.8254], ["O", 0.9936, 0.3904, 0.7934], ["O", 0.3204, 0.4261, 0.6205], ["Sm", 0.6161, 0.282, 0.1773], ["O", 0.2063, 0.2961, 0.7477], ["Sm", 0.1106, 0.6647, 0.1393], ["Sm", 0.718, 0.0398, 0.8579], ["O", 0.0604, 0.8086, 0.0206], ["O", 0.684, 0.6587, 0.3486], ["O", 0.6998, 0.4548, 0.2454], ["O", 0.4126, 0.6654, 0.5619], ["O", 0.0733, 0.3632, 0.5223], ["O", 0.9364, 0.8683, 0.4611], ["O", 0.9931, 0.6705, 0.3036], ["Sm", 0.2349, 0.2197, 0.5547], ["Hf", 0.718, 0.797, 0.0481], ["O", 0.4127, 0.2417, 0.1361], ["O", 0.0795, 0.0414, 0.9534], ["O", 0.6112, 0.3518, 0.7271], ["Hf", 0.5601, 0.7249, 0.4749], ["O", 0.432, 0.1679, 0.6068], ["O", 0.9335, 0.4237, 0.3252], ["Sm", 0.3849, 0.8222, 0.2552], ["O", 0.1958, 0.5132, 0.2837], ["Hf", 0.1407, 0.9596, 0.1038], ["Sm", 0.4963, 0.5276, 0.6838], ["O", 0.2987, 0.3056, 0.3443], ["O", 0.2479, 0.0822, 0.1671], ["O", 0.8371, 0.9309, 0.9898], ["O", 0.4554, 0.6545, 0.3362], ["O", 0.9866, 0.083, 0.525], ["Sm", 0.6476, 0.9977, 0.2916], ["O", 0.1134, 0.8691, 0.7773], ["O", 0.8367, 0.7178, 0.9239], ["Hf", 0.8377, 0.9923, 0.5678], ["O", 0.4588, 0.9956, 0.2191], ["Sm", 0.6095, 0.2275, 0.5314], ["O", 0.719, 0.8248, 0.5204], ["O", 0.5028, 0.8822, 0.4201], ["O", 0.6957, 0.615, 0.0681], ["O", 0.1532, 0.5758, 0.5456], ["O", 0.5954, 0.6606, 0.8206], ["Sm", 0.8808, 0.1138, 0.086], ["Hf", 0.9603, 0.8432, 0.8734], ["Sm", 0.1012, 0.2447, 0.9194], ["Hf", 0.8429, 0.7514, 0.3781], ["O", 0.1847, 0.8353, 0.2308], ["Hf", 0.365, 0.1413, 0.2867], ["O", 0.7463, 0.3616, 0.0274], ["O", 0.9677, 0.5327, 0.052], ["O", 0.4447, 0.4436, 0.8839], ["O", 0.6708, 0.0941, 0.1148], ["O", 0.22, 0.0638, 0.6717], ["Hf", 0.5854, 0.5936, 0.2094], ["O", 0.7992, 0.3156, 0.5344], ["Sm", 0.4435, 0.0606, 0.0246], ["O", 0.4614, 0.4666, 0.1789]]}, "run_times": ["r²SCAN and HSE06 on the channel's crystal in our DFT code (8 atoms): 8 s on 16 vCPUs (Intel Xeon).", "melt, quench and vibrations of the glass with PET-MAD, 6 runs (100 atoms): 1,851 to 1,987 s each on 4 vCPUs (AMD EPYC).", "r²SCAN relaxation of the glass in our DFT code, 6 runs (100 atoms): 214 to 897 s each on 16 vCPUs (Intel Xeon).", "levels of the glass in our DFT code, once with HSE06 and twice with dielectric-dependent PBE0, 6 runs (100 atoms): 527 to 789 s each on 16 vCPUs (Intel Xeon).", "melt and quench of the insulator on the channel with PET-MAD, 10 runs (269 atoms): 707 to 1,552 s each on 16 vCPUs (AMD EPYC, Intel Xeon).", "r²SCAN relaxation of the stack in our DFT code, 10 runs (365 atoms): 234 to 683 s each on 16 vCPUs (AMD EPYC, Intel Xeon)."]}